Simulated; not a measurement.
{"what": "The least recoil energy that knocks N off a surface, as in sputtering and in the ion step of plasma atomic layer etching", "surface": "a rearranged form of amorphous Si₃N₄ with F and NH", "kick": "It's given to the N atom, along the outward normal.", "series": "Other records change the material, its ending, the modifier, its coverage, the kicked atoms or the angle.", "method": "Born–Oppenheimer molecular dynamics in plane-wave PAW DFT, with r²SCAN in VASP, a cutoff of 400 eV and no dipole correction. It has Γ alone, Gaussian smearing of 0.08 eV, whose free energy it follows, and the PAW files F, H, N and Si.", "search": "The kicked atoms are given one common velocity, and the rest start still, at 0 K. Velocity Verlet moves them on VASP's forces, with no thermostat and a time step that keeps each move under about 0.1 Å. As bonds stretch, the electrons are solved again from spin-polarised starts, and a lower state is taken. A trial near the threshold then goes back to about where that state became the lower. The energy that it still gains is added to the outward motion of the kicked atoms and their ligands. A trial ends once the leading atom has turned back, or has come clear, with whatever it carries, by 2.5 Å more than the covalent radii's sum and at least 4 Å, or by 0.8 Å less once it's over the whole slab and pulled by under 0.2 eV/Å. One that does neither in 1.6 ps or 700 steps, or that nears the slab's next image, counts as not leaving. One that is clear counts as leaving if it has energy to spare. That is its kinetic energy along the normal, less the binding that remains and the numerical drift of the total energy, of which a hot molecule, or one with atoms that weren't kicked, is charged only its rise's share. The binding comes from the slab and the fragment calculated apart, each neutral and as it stands. Kicks are tried until one that takes it off and one that doesn't lie within 6%. That assumes that a stronger kick never does less, which can fail where the atom runs into others or can take them with it. Where that seemed likely, a weaker kick was tried too.", "limits": "This is one site and one direction, and counts only the first flight. What leaves is taken to be neutral, and the electrons stay in their lowest state that was found. Their total spin is free to change, which a real flight may be too quick for, and would then cost more. There are no vibrations, which would spread the threshold, and no spin–orbit coupling, which would lower it for a heavy open-shell atom. It isn't the ion energy at which sputtering begins, since an ion passes on only part of its energy, and that has to be turned outwards.", "check_against_measurements": "Three thresholds in r²SCAN were checked against electron-beam damage. A threshold's largest part is the energy to free an atom, which was checked by 24 elements' cohesive energies, without zero-point or spin–orbit terms. In r²SCAN those are a mean of 0.36 eV (6%) off, and the differences between elements 0.51 eV (25%), of which 94% have the right sign. The three thresholds meet the marks that were set beforehand, and those differences miss theirs, of 20%. Neither check has a surface of this sort, so it's unchecked.", "slab": "F₅H₁₈N₄₁Si₃₁, over 116 Å². The slab was cut from a glass that learned NEP potentials quenched from the melt, and that r²SCAN+rVV10 relaxed to zero stress. Its lower part is held, and the cut bonds there are capped with H. The learned PET-MAD-S 1.6 annealed both the glass and the slab's top, and r²SCAN+rVV10 then chose among several forms. This is one patch of 1.2 nm² of one glass, whose sites differ from each other and from other patches'. Its top has tetrahedra that share an edge, which may be unusually reactive. All that, and any count in its name, describes the surface as it was first made. A further search with nothing added, on learned potentials and then in DFT, found a rearranged form, which is the start here. Its energy against the first, in eV a cell, is -0.44 in r²SCAN+rVV10, -0.82 in RPBE and -0.46 in rev-vdW-DF2. Back bonds broken: 2 Si–N. New ones: 2 Si–N. Pairs of tetrahedra that share an edge, which may be unusually reactive: 6, against 5 at first. A real surface needn't have this form. Its lattice is r²SCAN+rVV10's, from our DFT code. Its free atoms were relaxed in r²SCAN in VASP, to a largest force of 0.03 eV/Å.", "threshold_in_r²SCAN": {"eV": 10.9, "between_eV": [10.58, 11.16], "found": "as the middle of those two kicks, to within 2.7%", "the_N_leaves_just_above_it_as": "N", "ratio_to_the_frozen_removal_energy": 1.14}, "the_kicked_atoms": {"about": "In r²SCAN, before the kick. Bonds are judged by distance, up to 1.25 times the covalent radii's sum, but none is counted between a compound's cations, and only one for an H on a non-metal. Bader's charges scatter by about 0.1 e between like atoms.", "kicked_mass_Da": 14.0, "depth_of_the_N_under_the_highest_atom_Å": 1.35, "bonds_to_the_rest_Å": {"N–Si": [1.72, 1.72, 1.74]}, "Bader_charges_e": {"the_kicked_N": -2.3, "mean_of_the_atoms_that_hold_it": {"Si": 3.07}}, "the_slab's_gap_on_these_k_points_eV": 4.46}, "frozen_removal_energy": {"about": "The energy to take the kicked atoms far away with every atom frozen, theirs and the slab's, as single points on the r²SCAN structure. The slab and the free atoms are each neutral, and each the lowest that a few starting spins led to. The other methods start from r²SCAN's electronic states, and only rVV10 has long-range dispersion. Nothing relaxes, so it's more than a desorption energy.", "eV": {"r²SCAN": 9.56, "r²SCAN+rVV10": 9.64, "PBEsol": 9.93, "RPBE": 9.01, "HSE06": 9.6}, "the_methods": "agree that it costs energy", "spread_eV": 0.92, "spread_%_of_r²SCAN's": 9.6, "moments_in_r²SCAN_μB": {"free N": 3, "the slab that is left": 1.0}}, "trials_in_r²SCAN": [{"kick_eV": 10.58, "outcome": "the N turned back", "after_fs": 68, "steps_calculated": 59, "highest_rise_Å": 2.14, "gained_by_changes_of_spin_state_eV": 0.06, "drift_of_the_total_energy_%_of_the_kick": 0.6}, {"kick_eV": 11.16, "outcome": "N leaves", "after_fs": 63, "steps_calculated": 53, "highest_rise_Å": 2.95, "kinetic_energy_along_the_normal_eV": 0.39, "binding_that_remains_eV": 0.1, "spare_eV": 0.22, "gained_by_changes_of_spin_state_eV": 0.12, "drift_of_the_total_energy_%_of_the_kick": 0.6}, {"kick_eV": 13.68, "outcome": "N leaves", "after_fs": 36, "steps_calculated": 40, "highest_rise_Å": 3.11, "kinetic_energy_along_the_normal_eV": 3.35, "binding_that_remains_eV": 0.07, "spare_eV": 3.23, "gained_by_changes_of_spin_state_eV": 0.31, "drift_of_the_total_energy_%_of_the_kick": 0.4}], "the_slowest_flight_that_left": {"about": "In r²SCAN, after the kick of 11.16 eV. The rise, the kinetic energy and the pull are along the normal, for the centre of mass of the kicked atoms with any ligands that hung on them, less any that have broken away. Their moment is that within the PAW spheres, which hold only part of it.", "columns": ["fs", "rise_Å", "kinetic_energy_eV", "the_cell's_potential_energy_eV", "pull_back_eV_per_Å", "moment_μB"], "rows": [[4.48, 0.54, 9.1, 2.05, 6.66, 0.0], [9.86, 1.06, 4.93, 5.95, 8.48, 0.0], [17.83, 1.57, 1.85, 8.56, 2.7, 1.32], [28.33, 2.01, 0.92, 9.34, 1.45, 1.65], [44.83, 2.51, 0.51, 9.46, 0.39, 1.84]], "hardest_pull_eV_per_Å": 8.49, "at_a_rise_of_Å": 0.98, "as_N_comes_clear": {"angle_from_the_normal_deg": 17, "kinetic_energy_of_its_sideways_motion_eV": 0.04, "kinetic_energy_of_the_slab_eV": 1.37, "largest_move_of_an_atom_of_the_slab_Å": 0.69}}, "least_energy_of_a_particle_that_could_give_the_kick": {"about": "By the kinematics of one elastic head-on collision, from the r²SCAN threshold. They hold only for one direct hit from behind the atom, as by an electron that has crossed a thin foil, and aren't thresholds for a plasma's ions.", "an_ion_eV": {"He": 15.7, "Ne": 11.2, "Ar": 14.1, "Kr": 22.1, "Xe": 31.2}, "an_electron_keV": 65.2}, "tests_of_the_method": {"The frozen removal energy in r²SCAN on a shifted 2×2 mesh": {"eV": 9.58, "difference_eV": 0.02, "difference_%": 0.2}}, "structure": {"about": "In Å, with atoms counted from 0.", "cell": [[10.728, 0.0, 0.0], [0.593, 10.854, 0.0], [0.0, 0.0, 22.8]], "symbols": ["Si", "N", "Si", "N", "N", "N", "N", "Si", "N", "Si", "Si", "N", "N", "Si", "N", "Si", "N", "Si", "Si", "Si", "N", "N", "Si", "N", "N", "N", "H", "H", "H", "H", "H", "H", "H", "H", "H", "H", "H", "H", "H", "N", "Si", "Si", "N", "Si", "N", "Si", "N", "N", "Si", "N", "N", "N", "Si", "Si", "Si", "N", "N", "Si", "Si", "N", "N", "Si", "Si", "N", "N", "Si", "Si", "Si", "Si", "Si", "Si", "N", "N", "Si", "N", "Si", "N", "F", "N", "H", "H", "H", "N", "F", "N", "N", "H", "F", "N", "N", "N", "N", "H", "F", "F"], "positions": [[1.007, 4.578, 2.898], [3.734, 6.919, 3.282], [5.192, 1.868, 3.478], [8.811, 6.255, 3.483], [3.711, 2.662, 3.536], [5.474, 0.144, 3.553], [0.959, 6.191, 3.706], [7.428, 7.49, 3.714], [8.138, 0.096, 3.828], [2.231, 7.385, 3.867], [4.791, 5.75, 3.882], [10.335, 8.554, 4.019], [1.193, 3.546, 4.276], [10.277, 6.88, 4.401], [3.258, 10.443, 4.433], [10.619, 2.415, 4.501], [6.178, 6.616, 4.522], [6.696, 0.455, 4.708], [2.89, 3.427, 4.774], [9.291, 9.658, 4.783], [6.376, 2.136, 4.84], [7.897, 8.588, 4.904], [8.696, 4.95, 4.914], [9.094, 3.269, 4.985], [3.942, 4.813, 5.137], [2.371, 7.853, 5.543], [3.997, 7.335, 2.398], [3.483, 2.948, 2.589], [6.258, 10.457, 2.727], [11.187, 8.916, 3.608], [8.732, 0.884, 3.606], [2.967, 10.382, 3.474], [10.494, 4.26, 2.169], [2.188, 4.547, 2.0], [5.754, 2.33, 2.18], [6.981, 8.052, 2.418], [1.956, 8.568, 3.009], [5.228, 4.858, 2.786], [10.335, 1.802, 3.178], [0.471, 1.088, 5.584], [2.186, 0.792, 5.6], [3.488, 9.245, 5.632], [9.809, 5.95, 5.786], [7.534, 2.997, 5.776], [7.279, 4.711, 5.921], [6.72, 8.973, 6.111], [5.028, 8.714, 6.089], [3.063, 2.231, 6.02], [6.451, 6.215, 6.22], [9.618, 10.393, 6.395], [7.043, 10.666, 6.293], [3.148, 10.496, 6.812], [3.994, 5.047, 6.857], [10.546, 0.07, 6.986], [1.995, 7.044, 7.154], [7.113, 7.624, 7.156], [5.048, 6.295, 7.248], [8.36, 11.25, 7.225], [10.04, 5.643, 7.433], [8.13, 2.118, 7.155], [11.121, 6.911, 7.828], [3.68, 2.354, 7.679], [4.783, 7.985, 7.711], [4.678, 3.696, 7.633], [9.007, 8.366, 9.135], [10.639, 8.289, 8.742], [4.006, 10.586, 8.269], [9.54, 2.649, 8.104], [5.592, -0.049, 9.167], [1.484, 4.181, 8.351], [7.865, 7.233, 8.642], [8.639, 5.75, 8.422], [7.265, 0.086, 8.844], [2.056, 9.204, 9.054], [2.749, 10.729, 9.439], [1.239, 1.351, 9.294], [0.968, 8.465, 10.111], [0.752, 1.801, 10.737], [3.084, 8.009, 8.186], [8.076, -1.555, 9.375], [1.154, 7.737, 10.788], [7.759, 0.582, 9.587], [4.487, 1.046, 8.392], [8.885, 3.002, 9.536], [2.212, 2.626, 8.605], [10.583, 4.013, 7.751], [5.235, 3.91, 8.454], [6.75, 7.067, 9.779], [2.374, 5.309, 7.335], [11.539, 9.507, 7.887], [-0.217, 1.243, 8.307], [4.653, -1.443, 8.687], [8.631, 5.103, 9.207], [1.379, 4.849, 9.804], [5.548, 0.139, 10.749]], "held_atoms": [0, 1, 2, 3, 4, 5, 6, 7, 8, 9, 10, 11, 12, 13, 14, 15, 16, 17, 18, 19, 20, 21, 22, 23, 24, 25, 26, 27, 28, 29, 30, 31, 32, 33, 34, 35, 36, 37, 38], "kicked_atoms": [74], "direction_of_the_kick": [0, 0, 1], "moves_of_over_0.2_Å_by_the_end_of_the_trial_at_11.16_eV": {"Si 66": [-0.11, -0.25, 0.12], "Si 73": [0.21, -0.12, 0.09], "N 74": [-0.29, -0.23, 2.95], "Si 75": [-0.19, 0.28, 0.26], "F 77": [-0.34, 0.59, 0.08], "N 82": [-0.27, -0.13, 0.26], "N 89": [0.13, 0.12, 0.27]}}, "run_times": ["r²SCAN relaxation in VASP (95 atoms): 390 s on 16 vCPUs (AMD EPYC).", "single point in VASP (r²SCAN), 6 runs (94 to 95 atoms): 114 to 431 s each on 16 vCPUs (AMD EPYC, Intel Xeon).", "single points of a free atom or molecule in VASP, in several spin states (r²SCAN) (1 atoms): 18 s on 16 vCPUs (AMD EPYC).", "a leg of a r²SCAN trajectory in VASP, 4 runs (95 atoms): 497 to 4,705 s each on 16 vCPUs (AMD EPYC, Intel Xeon).", "single points in VASP (r²SCAN, r²SCAN+rVV10, PBEsol, RPBE), 2 runs (94 to 95 atoms): 155 to 184 s each on 16 vCPUs (AMD EPYC).", "single points of a free atom or molecule in VASP, in several spin states (r²SCAN, r²SCAN+rVV10, PBEsol, RPBE) (1 atoms): 28 s on 16 vCPUs (AMD EPYC).", "r²SCAN single point in VASP, with Bader's charges by critic2 (95 atoms): 118 s on 16 vCPUs (Intel Xeon).", "single points in VASP (r²SCAN, HSE06), 2 runs (94 to 95 atoms): 263 to 415 s each on 16 vCPUs (AMD EPYC, Intel Xeon).", "single points of a free atom or molecule in VASP, in several spin states (r²SCAN, HSE06) (1 atoms): 52 s on 16 vCPUs (AMD EPYC)."]}